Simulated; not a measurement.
{"formula": "Na4PuO5", "space_group": "I4/m", "property": "electric field gradients and quadrupole couplings", "method": {"name": "r²SCAN+U (U = 1 eV on Pu)", "program": "dft", "known_error": "In our tests on 74 crystals, none a known magnet or with a U, 83 quadrupole couplings lay typically 10% from the measured ones, but small ones can be far off, and in four salts with nearly degenerate d orbitals Fe's Mössbauer splittings were mostly 1.6 to 3 times too large."}, "notes": ["The gradients are for atoms at rest. Vzz is the tensor's principal value of largest size. A coupling is the size of eQVzz/h, for the isotope's tabulated quadrupole moment Q (Stone, IAEA, INDC(NDS)-0833, 2021). A site's number counts its element's sites in the structure's order.", "Spin–orbit coupling is left out, which can move the gradients at and beside Pu. In our tests it moved some heavy elements' by next to nothing, and Bi's in Bi₂Se₃ by over half.", "The remaining notes are on the crystal's structure and ground state.", "With spin–orbit coupling a gap in r²SCAN+U is usually too narrow, so it needn't be nearer the real one than the gap without.", "r²SCAN+U can choose the wrong magnetic order, or give one to a crystal that really has none."], "caution": "Some of these results are doubtful; see the notes after them.", "values": {"sites": {"Na": {"Vzz_1e21_V_per_m2": 1.39, "asymmetry": 0.38, "Vzz_axis": "at right angles to c", "isotope": "23Na", "quadrupole_coupling_size_MHz": 3.5, "highest_NQR_line_MHz": 1.79}, "Pu": {"Vzz_1e21_V_per_m2": null}, "O1": {"Vzz_1e21_V_per_m2": 4.07, "asymmetry": 0.72, "isotope": "17O", "quadrupole_coupling_size_MHz": 2.52, "highest_NQR_line_MHz": 0.697}, "O2": {"Vzz_1e21_V_per_m2": 5.0, "asymmetry": 0.78, "isotope": "17O", "quadrupole_coupling_size_MHz": 3.09, "highest_NQR_line_MHz": 0.848}}}, "structure": {"cell": {"a": 7.439, "c": 4.638}, "sites": [["Na", "8h", 0.1991, 0.4029, 0], ["Pu", "2a", 0, 0, 0], ["O", "2b", 0, 0, 0.5], ["O", "8h", 0.0782, 0.7432, 0]], "relaxed_in": "r²SCAN+U (U = 1 eV on Pu)", "starting_structure": "a calculated one, made by putting other elements into a structure from the Materials Project or the Crystallography Open Database and relaxing it with the learned potential PET-OMat"}, "ground_state": {"method": "r²SCAN+U", "program": "dft", "energy_above_hull_meV_per_atom": 2, "magnetic_order": "antiferromagnetic"}, "notes_on_the_results": {"notes": ["In 10²¹ V/m², Vzz comes out as +8.65 (asymmetry 0.91) at Pu. That isn't given as a value, since the f shell may be partly filled, and this calculation can't be relied on for which of its orbitals are filled.", "The gradients are those of the magnetic state, whose order, uneven filling of the orbitals or slight distortion can give a site a gradient or an asymmetry that the structure's symmetry forbids. Where it makes a site's atoms differ, the largest is given. Vzz runs from +1.34 to +1.39 at Na. An NQR line leaves out the hyperfine field of that order, which would split it.", "Where the asymmetry is near 1, Vzz's sign and axis say little.", "The remaining notes are on the crystal's structure and ground state.", "The ground state's moments on plutonium are the spins alone, without the orbital moments that spin–orbit coupling brings. The real moments on plutonium, and their order, may be quite different, or they may vanish.", "An order of the f orbitals strains the crystal by up to 0.3% and shifts atoms by up to 0.01 Å, which is averaged out in the structure that is given.", "The electrons with a U may settle in several states, and this is the lowest that a search found in this cell.", "The ground state's band edges weren't searched for again with spin–orbit coupling, so its gap with that may be too wide."]}, "run_times": {"this_property": ["r²SCAN+U single point with electric field gradients (40 atoms, 96 k-points, spin-polarised): 32 s on 16 vCPUs (AMD EPYC)."]}}